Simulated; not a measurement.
{"formula": "Ba2GeSe2S2", "space_group": "P2_1/m", "property": "band gap", "method": {"name": "HSE06, without phonons or spin–orbit coupling, but for the values that name the coupling", "program": "dft", "known_error": "In our tests on 150 semiconductors to which it gave 1 to 4 eV, HSE06 missed the measured gap by 0.3 eV on average, and was up to about 1 eV too narrow in ionic ones."}, "structure": {"cell": {"a": 6.955, "b": 6.854, "c": 8.992, "beta": 108.91}, "sites": [["Ba", "2e", 0.211, 0.25, 0.0464], ["Ba", "2e", 0.2632, 0.25, 0.5682], ["Ge", "2e", 0.7918, 0.25, 0.208], ["Se", "2e", 0.592, 0.25, 0.3745], ["Se", "2e", 0.6297, 0.25, 0.9336], ["S", "4f", 0.0013, 0.0031, 0.734]], "relaxed_in": "r²SCAN+rVV10", "starting_structure": "a calculated one from the Open Quantum Materials Database"}, "values": {"band_gap_eV": 2.87, "gap_type": "direct", "valence_top_at": "Γ", "conduction_bottom_at": "Γ", "least_direct_gap_eV": 2.87, "band_gap_with_spin_orbit_eV": 2.83}, "ground_state": {"method": "r²SCAN+rVV10", "program": "dft", "energy_above_hull_meV_per_atom": 0, "band_gap_eV": 2.27, "magnetic_order": "none"}, "notes_on_the_results": {"notes": ["The gap with spin–orbit coupling is HSE06's, less the 0.04 eV that the coupling takes from the gap in r²SCAN on this structure."]}, "run_times": {"this_property": ["HSE06 single point with band energies (14 atoms, 24 k-points, bands at 2 k-points): 33 s on 16 vCPUs (AMD EPYC).", "r²SCAN single point, 2 runs (14 atoms): 18 s (24 k-points) and 34 s (96 k-points) on 4 vCPUs (AMD EPYC).", "r²SCAN single point with band energies (14 atoms, 24 k-points, bands at 75 k-points): 13 s on 16 vCPUs (AMD EPYC).", "r²SCAN single point with band energies (14 atoms, 24 k-points, bands at 5 k-points): 20 s on 4 vCPUs (AMD EPYC).", "r²SCAN+SOC single point with band energies (14 atoms, 24 k-points, with a search for the band edges over many further k-points): 24 s on 16 vCPUs (AMD EPYC).", "Together these used 23 vCPU-minutes.", "Of these, the runs added for a study of the band edges with spin–orbit coupling (methods run: r²SCAN, r²SCAN+SOC) used 15 vCPU-minutes.", "A calculation may also rest on runs that weren't added for it."]}}